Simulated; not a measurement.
{"formula": "Hg5Re2O10", "space_group": "P2_1/c", "property": "electric field gradients and quadrupole couplings", "method": {"name": "r²SCAN+rVV10", "program": "dft", "known_error": "These runs use's own PAW data, which differ from the ground state's."}, "notes": ["The gradients are for atoms at rest. Vzz is the tensor's principal value of largest size. A coupling is the size of eQVzz/h, for the isotope's tabulated quadrupole moment Q (Stone, IAEA, INDC(NDS)-0833, 2021). A site's number counts its element's sites in the structure's order.", "Spin–orbit coupling is left out, which can move the gradients at and beside Hg and Re. In our tests it moved some heavy elements' by next to nothing, and Bi's in Bi₂Se₃ by over half.", "The remaining notes are on the crystal's structure and ground state.", "The gap in r²SCAN+rVV10 is typically 20 to 30% too narrow, by our tests."], "values": {"sites": {"Hg1": {"Vzz_1e21_V_per_m2": -56.4, "asymmetry": 0.05, "Vzz_axis": "towards a neighbouring O", "isotope": "201Hg", "quadrupole_coupling_size_MHz": 528, "highest_NQR_line_MHz": 264}, "Hg2": {"Vzz_1e21_V_per_m2": -55.2, "asymmetry": 0.01, "Vzz_axis": "towards a neighbouring O", "isotope": "201Hg", "quadrupole_coupling_size_MHz": 517, "highest_NQR_line_MHz": 258}, "Hg3": {"Vzz_1e21_V_per_m2": -48.8, "asymmetry": 0.11, "Vzz_axis": "towards a neighbouring O", "isotope": "201Hg", "quadrupole_coupling_size_MHz": 456, "highest_NQR_line_MHz": 229}, "Re": {"Vzz_1e21_V_per_m2": 8.97, "asymmetry": 0.61, "isotope": "187Re", "quadrupole_coupling_size_MHz": 421, "highest_NQR_line_MHz": 119}, "O1": {"Vzz_1e21_V_per_m2": 2.61, "asymmetry": 0.32, "isotope": "17O", "quadrupole_coupling_size_MHz": 1.61, "highest_NQR_line_MHz": 0.475}, "O2": {"Vzz_1e21_V_per_m2": 2.87, "asymmetry": 0.46, "isotope": "17O", "quadrupole_coupling_size_MHz": 1.78, "highest_NQR_line_MHz": 0.514}, "O3": {"Vzz_1e21_V_per_m2": 2.62, "asymmetry": 0.15, "isotope": "17O", "quadrupole_coupling_size_MHz": 1.62, "highest_NQR_line_MHz": 0.485}, "O4": {"Vzz_1e21_V_per_m2": -9.19, "asymmetry": 0.62, "isotope": "17O", "quadrupole_coupling_size_MHz": 5.69, "highest_NQR_line_MHz": 1.6}, "O5": {"Vzz_1e21_V_per_m2": 3.22, "asymmetry": 0.45, "isotope": "17O", "quadrupole_coupling_size_MHz": 1.99, "highest_NQR_line_MHz": 0.576}}}, "structure": {"cell": {"a": 6.46, "b": 11.593, "c": 7.851, "beta": 98.54}, "sites": [["Hg", "2a", 0, 0, 0], ["Hg", "4e", 0.3819, 0.2198, 0.1625], ["Hg", "4e", 0.4917, 0.5874, 0.6983], ["Re", "4e", 0.1081, 0.6544, 0.0272], ["O", "4e", 0.0389, 0.5739, 0.8422], ["O", "4e", 0.1069, 0.1735, 0.3689], ["O", "4e", 0.1886, 0.7106, 0.4695], ["O", "4e", 0.3056, 0.0504, 0.0581], ["O", "4e", 0.3164, 0.5907, 0.1591]], "relaxed_in": "r²SCAN+rVV10", "starting_structure": "a calculated one from the Materials Project"}, "ground_state": {"method": "r²SCAN+rVV10", "program": "dft", "energy_above_hull_meV_per_atom": 0, "magnetic_order": "none"}, "notes_on_the_results": {"notes": ["We haven't compared a gradient at Hg1, Hg2 and Hg3 with measurement, so the known error doesn't cover it."]}, "run_times": {"this_property": ["r²SCAN+rVV10 single point with electric field gradients (34 atoms, 72 k-points): 3.0 min on 4 vCPUs (Intel Xeon)."]}}